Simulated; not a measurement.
{"formula": "MgMn2Te4", "space_group": "Fd-3m", "property": "Bader charges", "method": {"name": "r²SCAN+rVV10, with Bader's analysis of the density", "program": "our DFT code", "known_error": "In our tests on over 100 crystals, our DFT code's and VASP's mean charges of an element differed by 0.01 e in the median, and by about 0.3 e at most, in perchlorates, where our DFT code's match a calculation with all the electrons."}, "notes": ["A Bader charge is not an oxidation state: in a salt it's usually smaller, and in an alloy it also counts how the atoms share the space.", "Our own script averages the atoms' charges, and gives any maximum of the density on a bond between two like atoms of a non-metal or metalloid to those atoms.", "Electrons between the atoms, as in an electride, count as an atom's unless the density has a maximum there.", "The values leave out spin–orbit coupling.", "The remaining notes are on the crystal's structure and ground state.", "r²SCAN+rVV10 can give a metal moments that are too large, or that the real one lacks, and can choose the wrong order."], "caution": "The crystal's structure or ground state is in some doubt; see the notes after the results.", "values": {"mean_charges_e": {"Mg": 1.58, "Mn": 0.99, "Te": -0.89}, "mean_basin_volumes_Å3": {"Mg": 7.6, "Mn": 13.2, "Te": 41.6}}, "structure": {"origin_choice": 2, "cell": {"a": 11.702}, "sites": [["Mg", "8a", 0.125, 0.125, 0.125], ["Mn", "16d", 0.5, 0.5, 0.5], ["Te", "32e", 0.2607, 0.2607, 0.2607]], "relaxed_in": "r²SCAN+rVV10", "starting_structure": "a calculated one from the Open Quantum Materials Database"}, "ground_state": {"method": "r²SCAN+rVV10", "program": "our DFT code", "energy_above_hull_meV_per_atom": 67, "magnetic_order": "ferromagnetic"}, "notes_on_the_results": {"notes": ["The remaining notes are on the crystal's structure and ground state.", "The Mn ions lie on a symmetry axis and, by a rough count from the net moment, may have their d level partly filled, and no run started from a Jahn–Teller distortion that alternates from ion to ion. So r²SCAN+rVV10 could have missed a gap that needs such a distortion, or an order of the orbitals or charges."]}, "run_times": {"this_property": ["Our DFT code, r²SCAN+rVV10 single point with Bader charges (14 atoms, 6×6×6 k-mesh, spin-polarised): 36 s on 16 vCPUs (AMD EPYC)."]}}